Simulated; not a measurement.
{"formula": "LaNi4Rh", "space_group": "Cmmm", "property": "magnetocrystalline anisotropy and orbital moments", "method": {"name": "r²SCAN with spin–orbit coupling, in the projected form, by second variation, summed by tetrahedra, without the spins' canting", "program": "dft", "known_error": "On 20 ferromagnetic metals in our tests, given their measured structures and orders, it had the measured easy direction for 16 and the anisotropy constant within a factor of two for 10, but another order can reverse its sign. r²SCAN has no unique form for spins that can tilt. On 60 random magnets with small cells, in the DFT code but with smearing, older PAW data and coarser k-meshes, the spin–orbit part in its multicollinear form, which we trust less, differed from the projected form's by a median of 21%, and had the other sign for 6."}, "notes": ["The anisotropy field is 2K/M, the magnetic hardness is √(K/μ₀M²), and the bound on the energy product is for a coercivity as large as that field.", "The anisotropy is for 0 K, and includes the dipolar energy. We haven't tested the orbital moments against measurements.", "An element's sites are numbered as they come in the structure.", "The remaining notes are on the crystal's structure and ground state.", "r²SCAN can give a metal moments that are too large, or that the real one lacks, and can choose the wrong order."], "structure": {"cell": {"a": 4.885, "b": 9.048, "c": 3.984}, "sites": [["La", "2a", 0, 0, 0], ["Ni", "4f", 0.25, 0.25, 0.5], ["Ni", "4i", 0, 0.3186, 0], ["Rh", "2c", 0.5, 0, 0.5]], "relaxed_in": "r²SCAN", "starting_structure": "a calculated one from the Materials Project"}, "values": {"anisotropy_constant_MJ_per_m3": 0.43, "anisotropy_energy_meV_per_magnetic_atom": 0.047, "easy_axis": "c", "hard_axis": "b", "direction_is_clear_of_the_k_point_error": true, "anisotropy_field_T": 3.7, "magnetic_hardness_parameter": 2.52, "bound_on_the_energy_product_kJ_per_m3": 17, "spin_magnetisation_T": 0.29, "orbital_moments_μB": {"spins along c": {"La": -0.007, "Ni1": 0.045, "Ni2": 0.036, "Rh": 0.032}, "spins along a": {"La": -0.007, "Ni1": 0.041, "Ni2": 0.04, "Rh": 0.032}}}, "ground_state": {"method": "r²SCAN", "program": "dft", "energy_above_hull_meV_per_atom": 6, "magnetic_order": "ferromagnetic"}, "notes_on_the_results": {"notes": ["Spin–orbit coupling is added to the collinear state by second variation. In r²SCAN the spin moments within atomic spheres are La −0.08, Ni1 0.62, Ni2 0.53, Rh 0.36 μB. The magnetic atoms are taken to be those of Ni1, Ni2 and Rh.", "The easiest direction is c. Spins along a cost 0.047 meV per magnetic atom more, and along b, the hardest, 0.090. The barrier between the first two is K = 0.43 MJ/m³, to within about 0.07 from the k-points and how they are summed.", "In meV per magnetic atom, the energy along a less that along c is made of +0.062 from spin–orbit coupling in second variation with smearing, −0.016 from removing the smearing and +0.001 from the dipolar fields between the atoms (without a sample's shape). Half the change in each element's spin–orbit energy is La +0.008, Ni +0.010, Rh +0.044. That splits what two elements cause together equally between them, and would add up to the first part if second order were exact.", "Orbital moments are means over a site's atoms, projected on orthogonalised (Löwdin) atomic orbitals, in second variation, and positive where parallel to the atom's spin.", "The dipolar part is summed over the spin density of the run without spin–orbit coupling. It leaves out each atom's field on itself, taking an atom to be all the points that lie nearest to it.", "In its projected form, r²SCAN sees the spin density only along the direction that is being tested, so a tilt of the spins away from that direction has no exchange field. Symmetry lets the spins cant when they lie along some of these directions. The projected form leaves out the energy of that canting, which can exceed the whole anisotropy, and reverse its sign.", "The finest k-mesh has 13,824 points. The directions' energies are summed on it by tetrahedra, which have no smearing but converge more slowly with the k-mesh. The density, the spin and orbital moments and the elements' shares have a Gaussian smearing of 0.1 eV. The PAW data and the cutoff, of 528 eV, are the defaults of the DFT code."]}, "run_times": {"this_property": ["r²SCAN single point (6 atoms, 512 k-points, spin-polarised): 30 s on 4 vCPUs (Intel Xeon).", "NumPy and SciPy, dipolar sum over the spin density: 4 s on 4 vCPUs (Intel Xeon).", "r²SCAN single point with force-theorem magnetic anisotropy, continued from the converged state, 2 runs (6 atoms, 512 k-points, spin-polarised): 5.4 min (4,096-point k-mesh for the non-self-consistent bands) and 17 min (13,824-point k-mesh for the non-self-consistent bands) on 4 vCPUs (Intel Xeon).", "Together these used 90 vCPU-minutes."]}}